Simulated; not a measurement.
{"formula": "ScZnGaSi", "space_group": "Pmmm", "property": "plasma frequency and Fermi velocity", "method": {"name": "r²SCAN", "program": "The DFT code and BoltzTraP2 26.3.1", "known_error": "In our tests on 28 metals, its plasma frequencies missed the measured ones by 13% in the median and were mostly too high, most of all in the magnets Fe and FeSn, at 1.7 and 2.6 times the measured."}, "notes": ["BoltzTraP2 interpolated the bands from 3456 irreducible k-points. The sums over the Fermi surface are at 300 K, without spin–orbit coupling. The plasma frequency is Drude's, unscreened. All electrons are taken to have one mean free path λ, which isn't calculated. Correlations that make electrons heavier are left out."], "structure": {"cell": {"a": 3.922, "b": 3.972, "c": 4.107}, "sites": [["Sc", "1a", 0, 0, 0], ["Zn", "1g", 0, 0.5, 0.5], ["Ga", "1d", 0.5, 0, 0.5], ["Si", "1f", 0.5, 0.5, 0]], "relaxed_in": "r²SCAN", "starting_structure": "a calculated one from the Alexandria database"}, "values": {"plasma_frequency_eV": 6.75, "rms_fermi_velocity_1e5_m_per_s": 8.62, "resistivity_times_mean_free_path_1e-16_ohm_m2": 10.0, "lowest_plasma_frequency_eV": 6.47, "highest_plasma_frequency_eV": 7.15, "resistivity_times_mean_free_path_along_best_axis_1e-16_ohm_m2": 8.97, "resistivity_times_mean_free_path_along_worst_axis_1e-16_ohm_m2": 10.7}, "ground_state": {"method": "r²SCAN", "program": "dft", "energy_above_hull_meV_per_atom": 84, "magnetic_order": "none"}, "notes_on_the_results": {"notes": ["The plasma frequency is 7.15 eV along a, 6.61 along b and 6.47 along c, with a root mean square of 6.75. On their own k-mesh, these sums have 0.38 states per eV and atom at the Fermi level.", "The resistivity times λ is 8.97 × 10⁻¹⁶ Ω m² along a, 10.7 along c and 10.7 along b, with a harmonic mean of 10.0."]}, "run_times": {"this_property": ["r²SCAN single point with band energies, 5 runs (4 atoms, 686 k-points): from 8 s (bands at 200 k-points) to 15 s (bands at 320 k-points) on 4 vCPUs (AMD EPYC), summing to 56 s.", "r²SCAN single point with band energies, 2 runs (4 atoms, 686 k-points): 9 s (bands at 1,296 k-points) and 13 s (bands at 3,456 k-points) on 16 vCPUs (AMD EPYC).", "BoltzTraP2, band interpolation and Boltzmann transport, 3 runs (4 atoms, 2 bands): from 6 s (510 irreducible k-points) to 15 s (1,296 irreducible k-points) on 4 vCPUs, summing to 28 s.", "BoltzTraP2, band interpolation and Boltzmann transport (4 atoms, 2 bands, 3,456 irreducible k-points): 47 s on 32 vCPUs (AMD EPYC).", "Together these used 37 vCPU-minutes."]}}